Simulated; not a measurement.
{"formula": "Sr2ZnBiAs", "space_group": "Cmc2_1", "property": "lattice thermal conductivity", "of": {"temperature_K": 300}, "method": {"name": "the phonons' Boltzmann equation with three-phonon, four-phonon and isotope scattering, and wave-like tunnelling between branches, on forces from r²SCAN+rVV10", "program": "The DFT code, phono3py 4.13 and FourPhonon 1.3, with our own scripts for the force constants", "known_error": "In our test of r²SCAN near 300 K on 44 crystals that are bonded in three dimensions, it lay typically 13% above single crystals' measured values and 50% above polycrystals', and one in ten was off by a factor of 2."}, "notes": ["Bi and As are ordered here on sites with like surroundings, over which a real sample may mix them at random. The conductivity is the ordered model's. Scattering by disorder is left out, so the disordered alloy's may be several times lower, above all where it mixes unlike masses.", "The conductivity is a mean over directions, for the perfect lattice as it is at 0 K, whether or not that survives to this temperature.", "The force constants were fitted to the forces in 142 randomly displaced supercells, with Born charges found by perturbation theory with r²SCAN.", "The strongest bonds set the cubic forces' share, which says little of a loosely held atom.", "The carriers' medians are weighted by the heat that each mode carries, and that of the free path needn't be the product of the other two. These medians follow whichever modes still carry the heat, so more scattering can raise them.", "The carriers' speed along a direction is only its part that way, and the figures that name no direction are of the mean.", "Branches are counted from the lowest at each wavevector.", "The phonons' mesh has 918 wavevectors, and a listed mode's share of the heat is that of all its equivalent wavevectors together. The modes nearest Γ also stand for the longer waves that the mesh misses, so their shares, and those of the lowest frequencies, depend on the mesh.", "Tunnelling between branches is in the conductivity, and is left out of the shares of the heat and of the medians.", "An element's sites are numbered in the order in which the structure lists them.", "Wavevectors q are in the reciprocal axes of the conventional cell. After ≡ comes the shortest equivalent one.", "The vibrations are calculated without spin–orbit coupling, which can shift them with such heavy atoms.", "The remaining notes are on the crystal's structure and ground state.", "The ground state's two gaps alone don't show whether spin–orbit coupling has inverted the bands.", "Without spin–orbit coupling, the gap in r²SCAN+rVV10 of a compound of Pb, Bi or Po can be far wider than the real one, as it is in PbTe and Bi₂Te₃.", "With spin–orbit coupling a gap in r²SCAN+rVV10 is usually too narrow, unless the bands are inverted, so it needn't be nearer the real one than the gap without."], "caution": "The crystal's structure or ground state is in some doubt; see the notes after the results.", "values": {"conductivity_W_per_m_K": 1.4, "conductivity_by_axis_W_per_m_K": {"a": 2.2, "b": 0.97, "c": 1.2}, "isotopically_pure_conductivity_W_per_m_K": 1.4, "conductivity_in_100_nm_grains_W_per_m_K": 1.1, "conductivity_by_axis_within_one_100_nm_grain_W_per_m_K": {"a": 1.6, "b": 0.66, "c": 0.89}, "frequency_below_which_heat_is_carried_in_100_nm_grains_cm-1": {"50%": 42, "90%": 113}, "percent_of_heat_by_the_lowest_three_branches_in_100_nm_grains": 57, "lattice_thermal_diffusivity_mm2_per_s": 1.1, "isochoric_heat_capacity_MJ_per_m3_K": 1.32, "heat_carriers": {"median_free_path_nm": 22, "median_speed_km_per_s": 1.8, "median_lifetime_ps": 11, "percent_of_heat_capacity_that_carries_half_the_heat": 0.99}, "heat_carriers_along_the_best_direction": {"median_speed_km_per_s": 1.2, "median_lifetime_ps": 9.2, "percent_of_heat_capacity_that_carries_half_the_heat": 1.1}, "heat_carriers_along_the_worst_direction": {"median_speed_km_per_s": 1.5, "median_lifetime_ps": 19, "percent_of_heat_capacity_that_carries_half_the_heat": 0.18}, "frequency_below_which_heat_is_carried_cm-1": {"50%": 34, "90%": 98}, "percent_of_heat_by_frequency_cm-1": {"0 to 20": 25, "20 to 40": 34, "40 to 60": 19, "60 to 80": 6, "80 to 100": 7, "100 to 120": 3, "120 to 140": 3, "over 140": 3}, "percent_of_heat_by_branch": {"1": 23, "2": 21, "3": 24, "4": 3, "5": 4, "6": 4, "7 to 30": 21}, "modes_that_carry_the_most_heat": [{"branch": 3, "at": "q = (1/17, 0, 0)", "equivalent_wavevectors": 2, "frequency_cm-1": 18, "speed_km_per_s": 4.0, "lifetime_ps": 94, "percent_of_heat": 4.9}, {"branch": 3, "at": "q = (1/17, 0, 1/9)", "equivalent_wavevectors": 4, "frequency_cm-1": 23, "speed_km_per_s": 3.5, "lifetime_ps": 30, "percent_of_heat": 2.5}, {"branch": 3, "at": "q = (0, 1/3, 0)", "equivalent_wavevectors": 2, "frequency_cm-1": 21, "speed_km_per_s": 3.4, "lifetime_ps": 36, "percent_of_heat": 2.0}, {"branch": 3, "at": "q = (1/17, 1/3, 1/9)", "equivalent_wavevectors": 8, "frequency_cm-1": 31, "speed_km_per_s": 3.2, "lifetime_ps": 14, "percent_of_heat": 1.9}, {"branch": 1, "at": "q = (0, 0, 1/9)", "equivalent_wavevectors": 2, "frequency_cm-1": 10, "speed_km_per_s": 1.9, "lifetime_ps": 120, "percent_of_heat": 1.7}, {"branch": 3, "at": "q = (1/17, 1/3, 0)", "equivalent_wavevectors": 4, "frequency_cm-1": 27, "speed_km_per_s": 3.6, "lifetime_ps": 18, "percent_of_heat": 1.7}, {"branch": 2, "at": "q = (1/17, 1/3, 0)", "equivalent_wavevectors": 4, "frequency_cm-1": 16, "speed_km_per_s": 2.0, "lifetime_ps": 55, "percent_of_heat": 1.7}, {"branch": 1, "at": "q = (1/17, 0, 0)", "equivalent_wavevectors": 2, "frequency_cm-1": 9, "speed_km_per_s": 2.1, "lifetime_ps": 120, "percent_of_heat": 1.6}], "heat_capacity_weighted_anharmonic_linewidth_percent_of_frequency": 1.9, "cubic_forces_at_classical_thermal_displacements_percent_of_harmonic": 20, "four_phonon_percent_of_heat_carrying_phonons_scattering": 8, "tunnelling_percent_of_conductivity": 6}, "structure": {"cell": {"a": 4.458, "b": 18.652, "c": 7.344}, "sites": [["Sr", "4a", 0, 0.0098, 0], ["Sr", "4a", 0, 0.1928, 0.246], ["Zn", "4a", 0, 0.3733, 0.07], ["Bi", "4a", 0, 0.166, 0.7514], ["As", "4a", 0, 0.4284, 0.7709]], "relaxed_in": "r²SCAN+rVV10", "starting_structure": "a calculated one from the Open Quantum Materials Database"}, "ground_state": {"method": "r²SCAN+rVV10", "program": "dft", "energy_above_hull_meV_per_atom": 3, "magnetic_order": "none"}, "notes_on_the_results": {"notes": ["The conductivity would be 9% higher without four-phonon scattering, and 1% lower in the relaxation-time approximation.", "Our own correction for the longest sound waves, which phono3py's mesh samples poorly, gives 11% of the conductivity.", "The grains' walls are taken to scatter every phonon. The conductivity in grains includes 0.09 W/(m K) of tunnelling, which was calculated again with the walls' scattering added to the modes' widths. The values by axis within one grain include tunnelling.", "Tunnelling isn't calculated again for the mean values without four-phonon scattering and with one isotope of each element, but is held at 0.09 W/(m K).", "By the fitted force constants, the lowest optical mode at Γ is 45 cm⁻¹, moving the atoms mostly along c, with 50% of its kinetic energy on Bi, 26% on Zn and 17% on Sr (16% on Sr2); and the lowest mode of the waves that double the cell, at the zone-boundary point q = (1, 0, 0) ≡ (0, 1, 0), is 28 cm⁻¹, moving the atoms mostly along c, with 42% of its kinetic energy on Bi, 27% on Sr (20% on Sr1), 16% on As and 15% on Zn. Under 40 cm⁻¹ the fit can be off by tens of cm⁻¹, and can hide a weak instability. A mode can be low because its atoms are heavy, so these shares needn't show which atom is held most loosely.", "A separate calculation of its harmonic spectrum, by frozen waves, found no imaginary mode at its own wavevectors.", "The remaining notes are on the crystal's structure and ground state.", "The crystal's relaxation moved far from the starting structure."]}, "run_times": {"this_property": ["Drawing of randomly displaced supercells: 1 s on 4 vCPUs (AMD EPYC).", "r²SCAN+rVV10 single point, 146 runs: from 16 s (40 atoms, 12 k-points) to 1.8 min (50 atoms, 40 k-points) on 16 vCPUs (AMD EPYC), summing to 80 min.", "r²SCAN DFPT permittivity and Born charges with their ground state (10 atoms, 120 k-points, 640-point k-mesh for the density and further k-points of its own for the field's response): 5.1 min on 16 vCPUs (AMD EPYC).", "phono3py and FourPhonon, phonon Boltzmann transport with three-phonon scattering and randomly sampled four-phonon processes, after a fit of force constants to given forces (10 atoms, 918 three-phonon q-points): 4.3 min on 16 vCPUs (AMD EPYC).", "Together these used 24 vCPU-hours."]}}